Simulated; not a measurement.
{"formula": "Ag2SnSe3", "space_group": "Imm2", "property": "point defect", "of": {"defect": "Ag on Sn's site"}, "method": {"name": "HSE06 supercell at one k-point, with the atoms held where r²SCAN+rVV10 left them after a search in PBEsol, and corrected for its size", "program": "VASP 6.6.1, with our DFT code for the band gap and the permittivities, and pydefect 0.10.1 for the correction", "known_error": "This sort of defect wasn't checked systematically, but donors' levels deeper than 0.1 eV were 0.3 eV from measured ones on average, and anion vacancies' 0.5 eV; those tests had no host whose gap r²SCAN closes."}, "notes": ["Charges from +3 to −3 were calculated, in a supercell of 48 atoms whose images lie 10.4 Å apart. There, at one mean-value k-point, away from Γ, VASP relaxed 23 defect structures with PBEsol, and then, with r²SCAN+rVV10, the best at each charge that the defect held. A relaxation stops, often at its first step in the second functional, once it is predicted to gain under 4 meV more in the first or 8 meV in the second, and that gain is counted. One that runs out of steps may have up to 50 meV left. The size correction (after Kumagai and Oba) uses a static permittivity of 10.0 to 13.0 by axis, from our DFT code's perturbation theory with r²SCAN. That functional gives this crystal next to no gap, so the permittivity is a rough one, from a coarse k-mesh that avoids the points of high symmetry, and with the response to a field in HSE06.", "Where Ag has a partly filled d or f shell, its levels are less sure, since its structures and spins are r²SCAN's, and a hybrid too can misplace such a shell.", "Only the nearest neighbours are listed, so longer bonds may be left out.", "The values leave out spin–orbit coupling.", "The remaining notes are on the crystal's structure and ground state.", "r²SCAN+rVV10 puts Cu's and Ag's filled d levels too high, so such a compound's gap is typically 0.6 to 1.1 eV too narrow, and can close."], "caution": "Some of these results are doubtful; see the notes after them.", "structure": {"cell": {"a": 4.216, "b": 12.638, "c": 6.156}, "sites": [["Ag", "4d", 0, 0.3357, 0], ["Sn", "2a", 0, 0, 0.0338], ["Se", "2b", 0, 0.5, 0.2707], ["Se", "4d", 0, 0.1679, 0.2512]], "relaxed_in": "r²SCAN+rVV10", "starting_structure": "a calculated one from the Open Quantum Materials Database"}, "values": {"host_band_gap_eV": 0.11, "stable_charges": [0], "transition_levels": []}, "ground_state": {"method": "r²SCAN+rVV10", "program": "our DFT code", "energy_above_hull_meV_per_atom": 34, "magnetic_order": "none"}, "notes_on_the_results": {"notes": ["VASP then ran HSE06 on three of the defect's structures and on the perfect cell, with the atoms held. Those are the states that were stable in r²SCAN or might become so, and the hybrid hasn't tested any other charge. The valence-band top is the perfect cell's highest level, moved by r²SCAN's step from its k-point to the true top, and the gap of 0.1 eV is HSE06's by our DFT code.", "The defect is neutral at every Fermi level, with no level found in the gap. No positive state was found to be stable in the gap. No negative state was found to be stable in the gap (though the crossing (0/−1) lies only 0.28 eV inside the conduction band).", "Counting from the valence-band top, the study from r²SCAN+rVV10's energies, in the same gap, has no level in the gap.", "At a charge of 0, with one unpaired electron and 48% of the atoms' spin on two Se, it has 4 Se at 2.56 to 2.71 Å, where Sn had 4 Se at 2.51 to 2.66 Å, and lies 0.8 Å off the site, and 2 Se atoms have moved 1.0 Å off their sites.", "In r²SCAN+rVV10 the crystal's bands meet or nearly do, so its step to the valence-band top is rough.", "The remaining notes are on the crystal's structure and ground state.", "Another structure of this formula, one built by analogy in space group Cc, lies 16 meV per atom below the crystal."]}, "run_times": {"this_property": ["Our DFT code, r²SCAN single point, 2 runs (6 atoms): 8 s (72 k-points) and 24 s (540 k-points) on 4 vCPUs (AMD EPYC).", "Our DFT code, r²SCAN single point with band energies, 2 runs (6 atoms, 320 k-points): 13 s (bands at 210 k-points) and 27 s (bands at 711 k-points) on 16 vCPUs (AMD EPYC).", "Our DFT code, r²SCAN single point with band energies, 3 runs (6 atoms): from 12 s (135 k-points, bands at 4 k-points) to 23 s (320 k-points, bands at 36 k-points) on 4 vCPUs (AMD EPYC), summing to 56 s.", "Our DFT code, HSE06 single point with band energies, 3 runs (6 atoms, 135 k-points): from 2.1 min (bands at 5 k-points) to 2.4 min (bands at 7 k-points) on 16 vCPUs (AMD EPYC), summing to 6.8 min.", "Our DFT code, HSE06 single point (6 atoms, 135 k-points): 65 s on 16 vCPUs (AMD EPYC).", "Our DFT code, r²SCAN DFPT permittivity and Born charges with their ground state, stopped by an error (6 atoms, 48 k-points): 79 s on 16 vCPUs (AMD EPYC).", "Our DFT code, HSE06 DFPT permittivity and Born charges with their ground state (6 atoms, 48 k-points): 24 min on 16 vCPUs (AMD EPYC).", "Our DFT code, r²SCAN DFPT Γ-point phonons with their ground state (6 atoms, 48 k-points): 8.5 min on 4 vCPUs (AMD EPYC).", "pydefect, finite-size charge corrections, 29 runs: 2 to 3 s each on 4 vCPUs, summing to 66 s.", "Its runs, timed or not, include those on the perfect crystal, and the semilocal search for the defect's structures."]}}